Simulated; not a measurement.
{"formula": "NiNb4S8", "space_group": "P6_3/mmc", "property": "surface energy and work function", "of": {"face": "(1 0 -1 1)", "terminations": ["half a plane of S, with Ni at 0.24 Å, 2 S at 0.48 Å, 2 S at 1.35 Å and 4 Nb at 1.58 Å beneath it as cut", "half a plane of S, with 2 S at 0.87 Å and 4 Nb at 1.10 Å beneath it as cut"]}, "method": {"name": "r²SCAN on a slab", "program": "dft", "known_error": "In our r²SCAN tests on four faces of Fe and Ni, work functions were 0.25 to 1.0 eV too low, and Fe's mean surface energy matched measurement; other magnets' are untested."}, "notes": ["The slab was started in the crystal's magnetic order, and no other was tried at the face.", "The surface stress is rough: in our test on one face of a metal, it went from 0.8 to 1.9 N/m with the mesh and the thickness.", "The moments are sizes, for each element's outermost atoms, however deep those lie. Each is within a sphere whose radius is about 0.4 of its atom's shortest bond, so a change in that bond at the face changes the value by that alone.", "The cut leaves half of one plane on each side, and a face that ends in a whole plane can have very different values.", "The cut breaks 12.3 Nb–S (2.48 to 2.51 Å), 9.0 Nb–Nb (3.35 to 3.49 Å), 2.2 Ni–S (2.42 Å) and 1.1 Ni–Nb (3.00 Å) bonds per nm², for the two new faces together.", "The slab's two sides differ, so its energy and stress are their means, and any pair of numbers is in the order of the terminations.", "The slab is bare and stoichiometric. A learned potential (PET-OMat) chose its cut and starting positions, from which r²SCAN relaxed it, with its middle held. A reconstruction may have been missed, and no other thickness was tried.", "The remaining notes are on the crystal's structure and ground state.", "Without a U, r²SCAN can turn an insulating sulfide or selenide with moments into a metal, as r²SCAN did GaV₄S₈ in our tests, though most such metals had no gap in HSE06 either.", "r²SCAN can give a metal moments that are too large, or that the real one lacks, and can choose the wrong order."], "caution": "Some of these results are doubtful; see the notes after them.", "values": {"mean_surface_energy_J_per_m2": 0.98, "work_function_eV": [5.62, 5.3], "mean_tensile_surface_stress_averaged_over_directions_N_per_m": 1.1, "outer_atoms_move_out_from_slab_middle_A": [{"S": -0.15}, {"S": 0.89}], "moment_within_spheres_of_topmost_atoms_μB": [{"Ni": 1.22}, {"Ni": 0.91}], "their_moment_within_spheres_in_the_crystal_μB": [{"Ni": 1.23}, {"Ni": 1.23}]}, "structure": {"cell": {"a": 6.692, "c": 11.988}, "sites": [["Ni", "2a", 0, 0, 0], ["Nb", "2b", 0, 0, 0.25], ["Nb", "6h", 0.493, 0.986, 0.25], ["S", "4f", "1/3", "2/3", 0.1166], ["S", "12k", 0.1667, 0.3334, 0.6209]], "relaxed_in": "r²SCAN", "starting_structure": "a calculated one from the Materials Project", "slab": {"atoms": 52, "thickness_A": 10.4, "surface_cell": {"a": 6.69, "b": 13.73, "gamma": 75.9}}}, "ground_state": {"method": "r²SCAN", "program": "dft", "energy_above_hull_meV_per_atom": 0, "magnetic_order": "ferromagnetic"}, "notes_on_the_results": {"notes": ["Relaxing forms new Nb–S bonds of 2.47 Å in place of severed ones.", "It moves S atoms by up to 2.0 Å, so the values are of a face that has rearranged, and may no longer end as it was cut."]}, "run_times": {"this_property": ["The learned potential PET-OMat, first guess at the structure, which DFT may not use (26 atoms): 8 s on 4 vCPUs (Intel Xeon).", "The learned potential PET-OMat, screening and relaxations of candidate slabs, 4 runs: from 70 s (at most 96 atoms, 1 face) to 7.5 min (at most 154 atoms, 9 faces) on 16 vCPUs, summing to 12 min.", "r²SCAN relaxation in a fixed cell, 4 runs (spin-polarised, cell with vacuum): from 37 s (26 atoms, 36 k-points, 4 steps) to 5.7 min (52 atoms, 18 k-points, 8 steps) on 16 vCPUs (AMD EPYC), summing to 12 min.", "r²SCAN single point, 8 runs (spin-polarised): from 44 s (26 atoms, 486 k-points) to 4.5 min (52 atoms, 36 k-points, cell with vacuum) on 16 vCPUs (AMD EPYC), summing to 19 min.", "Together these used 12 vCPU-hours.", "These runs were for 4 cuts of its faces together."]}}